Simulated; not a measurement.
{"formula": "RbH2PO4", "space_group": "Fdd2", "property": "band gap's change with temperature", "method": {"name": "the non-adiabatic theory of Allen, Heine and Cardona, with r²SCAN's electrons and harmonic phonons from displaced atoms in a supercell", "program": "VASP 6.6.1, with our DFT code for the Born charges, the electronic permittivity and the expansion's effect on the gap; UPET 0.3.1 for the learned potentials; phonopy 4.13.0 to test the phonons; and our own scripts for the force constants, the longest polar waves, Fröhlich's estimate and the expansion", "known_error": "In our tests on tetrahedral group IV, III–V and II–VI semiconductors, 12 slopes near 300 K were typically 12% off measurement, mostly too gentle, and 15 zero-point shifts 40% off (most against the values in Miglio et al., arXiv:2011.12765), mostly too large in size, but other crystals may err far more: in LiH the method missed nearly all of the gap's measured fall from 0 to 300 K."}, "notes": ["The thermal expansion is by the quasi-harmonic approximation to first order, in the learned potential PET-OMAD, on a structure that the potential relaxed and DFT didn't. Its strains are put on the cell that is given, and DFT gives their effect on the gap.", "The phonons were calculated in one supercell, of 128 atoms and with one wave vector for its electrons, and interpolated to a mesh of 12×12×12, with a correction for longer polar waves.", "A broadening of the levels by 20 meV leaves the polar phonons' part of the slope unsure by about 20%, and usually too steep.", "The interpolation has the atoms' dipoles but not their quadrupoles, which overstates the piezoelectric coupling to sound, and can steepen the gap's fall by a few hundredths of a meV/K.", "Each shift, and each change of the cell, is from the static crystal, whose atoms are at rest. A band edge's shift is positive upward in energy. The edges' wave vectors are the ground state's, and a real or warm crystal may order its valleys otherwise. Excitons, spin–orbit coupling and the phonons' anharmonicity are left out.", "Fröhlich's binding, αħω, is what the field of the polar phonons alone would give a carrier at its band edge, and is only for comparison. Its mass is the square of the mean of √m over directions and over the edge's bands, a polar phonon's energy from the edge.", "The remaining notes are on the crystal's structure and ground state.", "The gap in r²SCAN is typically 20 to 30% too narrow, by our tests."], "caution": "Some of these results are doubtful; see the notes after them.", "values": {"slope_at_300_K_meV_per_K": null, "zero_point_shift_meV": null, "shift_at_300_K_meV": null}, "structure": {"cell": {"a": 10.739, "b": 10.878, "c": 7.285}, "sites": [["Rb", "8a", 0, 0, 0], ["H", "16b", 0.0708, 0.2095, 0.6346], ["P", "8a", 0, 0, 0.5187], ["O", "16b", 0.0289, 0.3856, 0.1287], ["O", "16b", 0.1138, 0.0288, 0.3873]], "relaxed_in": "r²SCAN", "starting_structure": "a calculated one from the Materials Project"}, "ground_state": {"method": "r²SCAN", "program": "our DFT code", "energy_above_hull_meV_per_atom": 0, "band_gap_eV": 6.03, "magnetic_order": "none"}, "notes_on_the_results": {"notes": ["No value is given.", "In r²SCAN a phonon branch is imaginary or nearly so between the wave vectors that were calculated.", "Either the crystal is close to a distortion or the interpolation fails, and harmonic averages can't be trusted.", "The run's numbers follow all the same, and may be far off.", "Relaxed again for the vibrations, in the same cell, the atoms move by up to 0.03 Å.", "At a fixed lattice, zero-point motion moves the valence edge (at Γ) by +856 meV and the conduction edge (at Γ) by −289, and so the gap by −1145.", "At 300 K these are +1081, −391 and −1472 meV.", "For comparison, the long-range field of polar phonons alone would bind a hole by 1061 meV (α = 17, with ⟨√m⟩² = 12 electron masses), and an electron by 209 meV (α = 3.4, with ⟨√m⟩² = 0.5 electron masses).", "That is Fröhlich's αħω, with ε∞ = 2.2, ε₀ = 6.2 and a mean polar phonon of 61 meV.", "The phonons' mean energy is 88 meV.", "The atoms' root mean square displacements along one axis at 0 and 300 K are, in pm: H 12.3 and 18.2; O 6.9 and 16.1; P 5.0 and 13.8; Rb 5.4 and 16.0.", "The expansion changes the volume by −1.88% at 0 K and −0.44% at 300 K, by which temperature it has changed a by +0.15%, b by −1.66% and c by +1.09%.", "That would move the gap by +101 meV at 0 K and +32 meV at 300 K, with a slope of −0.292 meV/K.", "A second learned potential, PET-MAD, gives its own expansion, likewise of a structure that it relaxed, which moves the gap by +1 meV at 0 K and −107 meV at 300 K, with a slope of −0.450 meV/K.", "The two potentials differ too much for either to be trusted.", "At a fixed lattice, the gap changes by −1.627 meV/K near 300 K.", "With that expansion, which is itself unsure, the gap's shifts at 0 and 300 K would be −1044 and −1440 meV, with a slope of −1.919 meV/K.", "None of these shifts is settled.", "Halving that mesh moves the shifts at 0 and 300 K by 36 and 3 meV, and the slope by 0.16 meV/K.", "A hole couples so strongly that it may well trap itself, which this theory leaves out.", "H moves so far that anharmonicity, which is left out, probably matters at 300 K.", "In a first supercell, of 64 atoms, a phonon branch came out imaginary or nearly so between the calculated wave vectors, so the run was repeated in one of 128 atoms, whose result this is.", "In the first supercell the gap's shifts at a fixed lattice, at 0 and 300 K, were −1140 and −1561 meV, with a slope of −1.934 meV/K, and may be far off.", "In VASP's runs for the vibrations, the gap between the wave vectors of the ground state's edges is 6.05 eV before any shift."]}, "run_times": {"this_property": ["Our DFT code, r²SCAN single point, 6 runs (16 atoms): from 5 s (45 k-points) to 22 s (192 k-points) on 4 vCPUs (AMD EPYC), summing to 1.7 min.", "Our DFT code, r²SCAN single point, 2 runs (16 atoms, 192 k-points): 10 to 11 s each on 16 vCPUs (AMD EPYC).", "Our DFT code, r²SCAN DFPT permittivity and Born charges with their ground state (16 atoms, 45 k-points, further k-points of its own for the field's response): 12 s on 16 vCPUs (AMD EPYC).", "The learned potential PET-OMAD, relaxation, and quasi-harmonic phonons in supercells (16-atom unit cell): 2.4 min on 4 vCPUs (Intel Xeon).", "Our DFT code, r²SCAN single point with band energies, 7 runs (16 atoms): from 10 s to 19 s (both of those: 45 k-points, bands at 48 k-points) on 4 vCPUs (AMD EPYC), summing to 1.8 min.", "The learned potential PET-MAD, relaxation, and quasi-harmonic phonons in supercells (16-atom unit cell): 4.8 min on 4 vCPUs (AMD EPYC)."]}}